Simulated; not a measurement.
{"formula": "KTlRuO4", "space_group": "P-1", "property": "effective masses", "method": {"name": "r²SCAN+rVV10 without spin–orbit coupling or phonons, as the bare bands' conductivity masses, averaged over each edge's carriers at 300 K", "program": "The DFT code and BoltzTraP2 26.3.1"}, "notes": ["A carrier's mass is the harmonic mean over directions.", "The distance to the next band is the least at one k-point, among the states within 0.1 eV of the edge.", "Spin–orbit coupling on its heavy atoms can change the masses markedly.", "The moments are held in their order, which a real crystal may have lost at 300 K. Another order, even of nearly the same energy, can halve or double a heavy mass.", "Coordinates of k are in the reciprocal axes of the conventional cell.", "The remaining notes are on the crystal's structure and ground state.", "Without a U, the gap in r²SCAN+rVV10 of a compound with moments on an open d shell can be several times too narrow.", "The magnetic orders were compared without spin–orbit coupling, which is strong on Ru, and can change which is lowest.", "r²SCAN+rVV10 can choose the wrong magnetic order, or give one to a crystal that really has none."], "caution": "Some of these results are doubtful; see the notes after them.", "structure": {"cell": {"a": 5.878, "b": 6.726, "c": 7.025, "alpha": 100.94, "beta": 114.12, "gamma": 105.05}, "sites": [["K", "2i", 0.0838, 0.2623, 0.3662], ["Tl", "2i", 0.3944, 0.2554, 0.019], ["Ru", "2i", 0.2588, 0.7848, 0.3139], ["O", "2i", 0.0681, 0.392, 0.7356], ["O", "2i", 0.1328, 0.8738, 0.0854], ["O", "2i", 0.3447, 0.9701, 0.5804], ["O", "2i", 0.4047, 0.5874, 0.2971]], "relaxed_in": "r²SCAN+rVV10", "starting_structure": "a calculated one from the Alexandria database"}, "values": {"electron_mass_mₑ": 8.4, "electron_masses_by_direction_mₑ": {"at 19° from the normal to the bc plane": 4.1, "at 15° from [1−11]": 14, "at 11° from [1−1−1]": 23}, "electron_density_of_states_mass_mₑ": 11, "effective_density_of_conduction_states_at_300_K_per_cm3": 9.6e+20, "conduction_bottom_at": "near k = (−0.19, 0.25, 0.49)", "distance_to_the_next_conduction_band_of_its_spin_eV": 0.11, "hole_mass_mₑ": 9.8, "hole_masses_by_direction_mₑ": {"at 20° from the normal to the bc plane": 6.1, "at 24° from [011]": 12, "at 6° from [11−1]": 17}, "hole_density_of_states_mass_mₑ": 14, "effective_density_of_valence_states_at_300_K_per_cm3": 1.4e+21, "valence_top_at": "near k = (0.29, 0, −0.28)", "distance_to_the_next_valence_band_of_its_spin_eV": 0.14}, "ground_state": {"method": "r²SCAN+rVV10", "program": "dft", "energy_above_hull_meV_per_atom": 52, "magnetic_order": "antiferromagnetic"}, "notes_on_the_results": {"notes": ["HSE06 puts the valence top at Γ, so the holes' masses may differ from these.", "The gap of these bands, 1.05 eV, is well under HSE06's, 2.20, so their edges may be other states than the real ones, or have other shapes.", "The remaining notes are on the crystal's structure and ground state.", "The crystal's relaxation began in space group P2_1/m with 14 atoms in the primitive cell, and didn't keep that symmetry.", "The pattern of the opposed spins is in doubt, since the order that was lowest in rougher runs seems to lack a change of structure by which the ground state gained."], "on_the_method": {"known_error": "We have no test on magnets or on bands as narrow as its electrons' and holes', whose masses depend strongly on the functional, and whose real carriers often hop as small polarons."}}, "run_times": {"this_property": ["r²SCAN+rVV10 single point with band energies, 5 runs (14 atoms, 210 k-points, spin-polarised): from 33 s (bands at 2 k-points) to 2.0 min (bands at 320 k-points) on 16 vCPUs (Intel Xeon), summing to 7.3 min.", "BoltzTraP2, band interpolation and Boltzmann transport (14 atoms, 8 bands, 398 irreducible k-points): 7 s on 4 vCPUs (AMD EPYC).", "Together these used 2.0 vCPU-hours."]}}